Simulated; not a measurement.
{"formula": "Ca2PtZn6", "space_group": "P-3m1", "property": "surface energy and work function", "of": {"face": "(1 0 -1 0)", "termination": "CaZn, with 2 Zn at 0.81 Å beneath it as cut"}, "method": {"name": "r²SCAN on a slab", "program": "dft", "known_error": "In our r²SCAN tests, work functions were 0.2 eV too low on average and up to 0.7 (37 faces of 16 crystals), and five elements' mean surface energies within 21% of measurement; compounds' are untested."}, "notes": ["The surface stress is rough: in our test on one face of a metal, it went from 0.8 to 1.9 N/m with the mesh and the thickness.", "The cut breaks 24.0 Ca–Zn (3.04 to 3.52 Å), 12.0 Zn–Zn (2.65 Å), 6.0 Ca–Ca (3.60 Å) and 6.0 Ca–Pt (3.32 Å) bonds per nm², for the two new faces together.", "The slab is bare and stoichiometric. A learned potential (PET-OMat) chose its cut and starting positions, from which r²SCAN relaxed it. A reconstruction may have been missed, and no other thickness was tried.", "The values leave out spin–orbit coupling."], "structure": {"cell": {"a": 5.578, "c": 5.973}, "sites": [["Ca", "2d", "1/3", "2/3", 0.1348], ["Pt", "1a", 0, 0, 0], ["Zn", "6i", 0.1747, 0.8253, 0.6645]], "relaxed_in": "r²SCAN", "starting_structure": "a calculated one from the Alexandria database", "slab": {"atoms": 27, "thickness_A": 14.5, "surface_cell": {"a": 5.58, "b": 5.97, "gamma": 90.0}}}, "values": {"surface_energy_J_per_m2": 0.77, "work_function_eV": 2.87, "tensile_surface_stress_averaged_over_directions_N_per_m": 0.5, "outer_atoms_move_out_from_slab_middle_A": {"Ca": 0.03, "Zn": -0.45}}, "ground_state": {"method": "r²SCAN", "program": "dft", "energy_above_hull_meV_per_atom": 39, "magnetic_order": "none"}, "run_times": {"this_property": ["The learned potential PET-OMat, first guess at the structure, which DFT may not use (9 atoms): 10 s on 4 vCPUs (AMD EPYC).", "The learned potential PET-OMat, screening and relaxations of candidate slabs, 3 runs (at most 112 atoms): from 31 s (1 face) to 3.6 min (13 faces) on 16 vCPUs (Intel Xeon), summing to 4.8 min.", "r²SCAN relaxation in a fixed cell, 4 runs (27 atoms, 49 k-points, cell with vacuum): from 14 s (4 steps) to 92 s (7 steps) on 16 vCPUs, summing to 3.2 min.", "r²SCAN single point, 7 runs: from 9 s (9 atoms, 1,100 k-points) to 66 s (27 atoms, 100 k-points, cell with vacuum) on 16 vCPUs, summing to 4.1 min.", "Together these used 3.2 vCPU-hours.", "These runs were for 4 cuts of its faces together."]}}